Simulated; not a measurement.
{"formula": "Ba2MgGe2O7", "space_group": "P-42_1m", "property": "electric field gradients and quadrupole couplings", "method": {"name": "r²SCAN", "program": "dft", "known_error": "In our tests on 74 crystals, 83 quadrupole couplings of various elements lay typically 10% from the measured ones, and within 25% four times in five, though small ones can be far off."}, "notes": ["The gradients are for atoms at rest. Vzz is the tensor's principal value of largest size. A coupling is the size of eQVzz/h, for the isotope's tabulated quadrupole moment Q (Stone, IAEA, INDC(NDS)-0833, 2021). A site's number counts its element's sites in the structure's order.", "The remaining notes are on the crystal's structure and ground state.", "The gap in r²SCAN is typically 20 to 30% too narrow, by our tests."], "values": {"sites": {"Ba": {"Vzz_1e21_V_per_m2": -8.9, "asymmetry": 0.54, "isotope": "137Ba", "quadrupole_coupling_size_MHz": 50.8, "highest_NQR_line_MHz": 26.6}, "Mg": {"Vzz_1e21_V_per_m2": 1.59, "asymmetry": 0.0, "Vzz_axis": "along c", "isotope": "25Mg", "quadrupole_coupling_size_MHz": 7.65, "highest_NQR_line_MHz": 2.3}, "Ge": {"Vzz_1e21_V_per_m2": 9.04, "asymmetry": 0.61, "isotope": "73Ge", "quadrupole_coupling_size_MHz": 42.8, "highest_NQR_line_MHz": 6.92}, "O1": {"Vzz_1e21_V_per_m2": 9.57, "asymmetry": 0.49, "isotope": "17O", "quadrupole_coupling_size_MHz": 5.93, "highest_NQR_line_MHz": 1.7}, "O2": {"Vzz_1e21_V_per_m2": 9.73, "asymmetry": 0.04, "isotope": "17O", "quadrupole_coupling_size_MHz": 6.02, "highest_NQR_line_MHz": 1.81}, "O3": {"Vzz_1e21_V_per_m2": 8.95, "asymmetry": 0.1, "isotope": "17O", "quadrupole_coupling_size_MHz": 5.54, "highest_NQR_line_MHz": 1.66}}}, "structure": {"cell": {"a": 8.388, "c": 5.562}, "sites": [["Ba", "4e", 0.1651, 0.6651, 0.4911], ["Mg", "2a", 0, 0, 0], ["Ge", "4e", 0.3589, 0.8589, 0.0421], ["O", "2c", 0, 0.5, 0.8394], ["O", "4e", 0.3612, 0.8612, 0.7315], ["O", "8f", 0.0792, 0.1829, 0.8142]], "relaxed_in": "r²SCAN", "starting_structure": "a calculated one from the Materials Project"}, "ground_state": {"method": "r²SCAN", "program": "dft", "energy_above_hull_meV_per_atom": 0, "magnetic_order": "none"}, "run_times": {"this_property": ["r²SCAN single point with electric field gradients (24 atoms, 175 k-points): 11 s on 16 vCPUs (AMD EPYC)."]}}